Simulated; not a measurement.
{"formula": "Ba3MoO6", "space_group": "R-3", "property": "relaxed structure and formation energy", "method": {"name": "r²SCAN", "program": "dft", "known_error": "On oxides and halides in our tests, it missed measured formation enthalpies by 0.07 eV per atom and volumes by 1% on average. Its competing phases and elements may have used one too. Put on one zero, their energies agreed within 0.13 meV per atom in nine of ten, but about one magnetic run in fifty ended in another state."}, "notes": ["A learned potential took the relaxation's first steps, and DFT finished it. No distortion of lower symmetry was looked for, except any that an order of spins or orbitals brings, so the crystal may be unstable against one.", "The hull is built from a list of measured and predicted phases of these elements, in the same method. Most of those were relaxed by a learned potential and then loosely by DFT, which in a few left the potential's cell as it was.", "In our tests the cohesive energies of 22 transition metals missed by 0.4 eV per atom on average, and a compound carries its elements' errors in proportion.", "A label such as Mo1 counts that element's sites, in the structure's order.", "The formation energy is relative to bcc Ba, bcc Mo and O₂ molecules.", "The gap in r²SCAN is typically 20 to 30% too narrow, by our tests."], "values": {"formation_energy_eV_per_atom": -2.75, "energy_above_hull_meV_per_atom": 60, "cohesive_energy_eV_per_atom": 5.63, "band_gap_eV": 2.78, "gap_is_direct": false, "least_direct_gap_eV": 2.79, "density_g_per_cm3": 5.45, "volume_Å3_per_atom": 18.39, "magnetic_order": "none", "dimensions_of_bonding": 3, "is_polar": false, "nearest_neighbours_Å": {"Mo–O": 1.94, "Ba–O": 2.63}, "neighbours": {"Ba": "6 O at 2.63 to 2.74 Å", "Mo1": "6 O at 1.94 Å [MoO₆ octahedron]", "Mo2": "6 O at 1.95 Å [MoO₆ octahedron]", "O1": "1 Mo at 1.94 Å and 3 Ba (1 at 2.63, 1 at 2.64 and 1 at 2.67 Å)", "O2": "1 Mo at 1.95 Å and 3 Ba (1 at 2.63, 1 at 2.67 and 1 at 2.74 Å)"}, "shortest_distances_of_other_pairs_Å": {"Ba–Mo": 3.59, "Ba–Ba": 3.79}, "lowest_mixture_of_other_formulas": [{"formula": "Ba2MoO5", "space_group": "Pna2_1", "share_of_atoms": 0.8, "formation_energy_eV_per_atom": -2.823, "structure_is_by_analogy": true}, {"formula": "BaO", "space_group": "Fm-3m", "share_of_atoms": 0.2, "formation_energy_eV_per_atom": -2.759, "structure_is_from": "the Materials Project"}], "energy_above_that_mixture_meV_per_atom": 60}, "structure": {"cell": {"a": 10.305, "c": 11.999}, "sites": [["Ba", "18f", 0.0401, 0.2692, 0.2064], ["Mo", "3a", 0, 0, 0], ["Mo", "3b", 0, 0, 0.5], ["O", "18f", 0.0249, 0.1635, 0.9059], ["O", "18f", 0.0225, 0.1674, 0.4104]], "relaxed_in": "r²SCAN", "before_relaxation": {"source": "a calculated one from the Alexandria database", "space_group": "R-3", "cell": {"a": 10.439, "c": 12.183}, "sites": [["Ba", "18f", 0.0392, 0.2681, 0.2071], ["Mo", "3a", 0, 0, 0], ["Mo", "3b", 0, 0, 0.5], ["O", "18f", 0.0246, 0.1643, 0.9056], ["O", "18f", 0.0245, 0.1689, 0.4103]]}}, "notes_on_the_results": {"notes": ["Through its 6 O, Ba shares edges with 4 Ba and 2 Mo, and corners with 4 Ba (Ba–O–Ba 107 to 117°) and 2 Mo. Through its 6 O, each Mo shares edges with 6 Ba, and corners with 6 Ba.", "Another structure of this formula, one from Alexandria in space group P2_1/c, lies 37 meV per atom below the crystal. That structure has a formation energy of −2.787 eV per atom and 16.9 Å³ per atom, and is listed with 20 atoms in its primitive cell. On its own mesh of k-points, that structure's gap is 2.6 eV in r²SCAN.", "No moments survive from a start with parallel spins.", "The band gap is indirect, from a point near k = (0.08, 0.17, 1.07) to the zone-boundary point k = (0.5, 0.5, 0). At their nearest, the two edges' k-points lie 0.21 Å⁻¹ apart. The least direct gap lies at the zone-boundary point k = (0.5, 0.5, 0). Here k is in the reciprocal axes of the conventional cell."]}, "run_times": {"relaxation_and_ground_state": ["The learned potential PET-MAD, first guess at the structure, which DFT may not use (20 atoms): 12 s on 4 vCPUs (AMD EPYC).", "r²SCAN single point (20 atoms, 32 k-points, spin-polarised): 19 s on 4 vCPUs (AMD EPYC).", "r²SCAN single point (20 atoms, 112 k-points): 8 s on 16 vCPUs (AMD EPYC).", "r²SCAN relaxation (20 atoms, 32 k-points, 4 steps): 7 s on 16 vCPUs (AMD EPYC).", "r²SCAN single point with band energies (20 atoms, 32 k-points, bands at 33 k-points): 9 s on 16 vCPUs (AMD EPYC).", "r²SCAN single point with band energies (20 atoms, 32 k-points, bands at 22 k-points): 18 s on 4 vCPUs (AMD EPYC).", "Together these used 9.7 vCPU-minutes."]}}